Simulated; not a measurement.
{"formula": "V2AuSn", "space_group": "I4/mmm", "property": "magnetic ordering temperature, exchange couplings and magnons", "method": {"name": "r²SCAN linear response, with a classical Monte Carlo", "program": "The DFT code and UppASD 6.0.2"}, "notes": ["The spins are turned slightly, with all the electrons free to relax, and the energy is mapped on E = −Σ J e·e over pairs of unit vectors, so a positive J favours parallel spins.", "The Curie–Weiss temperature is much rougher than an ordering temperature, and can have the wrong sign where couplings compete.", "A coupling's neighbours are the number of such pairs that an atom of its first site has, on average.", "The values leave out spin–orbit coupling.", "The remaining notes are on the crystal's structure and ground state.", "r²SCAN can give a metal moments that are too large, or that the real one lacks, and can choose the wrong order.", "r²SCAN's large moments on V made several metals' volumes over 5% too large in our tests."], "caution": "Some of these results are doubtful; see the notes after them.", "structure": {"cell": {"a": 4.013, "c": 8.379}, "sites": [["V", "4d", 0, 0.5, 0.25], ["Au", "2a", 0, 0, 0], ["Sn", "2b", 0, 0, 0.5]], "relaxed_in": "r²SCAN", "starting_structure": "a calculated one from the Alexandria database"}, "values": {"neel_temperature_K": 1380, "mean_field_temperature_K": 1930, "curie_weiss_temperature_K": -2140, "model_keeps_the_order": true, "magnon_bandwidth_meV": 485, "fastest_magnon_speed_km_per_s": 170, "slowest_magnon_speed_km_per_s": 100, "mean_spins_with_what_they_induce_μB": {"V": 2.16}, "chief_couplings": [{"pair": "V–V", "distance_Å": 2.84, "neighbours": 4, "spins": "opposed", "J_meV": -109.9}, {"pair": "V–V", "distance_Å": 4.01, "neighbours": 4, "spins": "parallel", "J_meV": -13.5}, {"pair": "V–V", "distance_Å": 4.19, "neighbours": 2, "spins": "opposed", "J_meV": 6.6}, {"pair": "V–V", "distance_Å": 5.06, "neighbours": 8, "spins": "parallel", "J_meV": 1.8}, {"pair": "V–V", "distance_Å": 5.68, "neighbours": 4, "spins": "parallel", "J_meV": 6.6}, {"pair": "V–V", "distance_Å": 5.8, "neighbours": 4, "spins": "opposed", "J_meV": -10.7}, {"pair": "V–V", "distance_Å": 5.8, "neighbours": 4, "spins": "opposed", "J_meV": -7.1}]}, "ground_state": {"method": "r²SCAN", "program": "dft", "energy_above_hull_meV_per_atom": 0, "magnetic_order": "antiferromagnetic"}, "notes_on_the_results": {"notes": ["In this calculation it is a metal.", "All of one atom's couplings add up to: V +498 meV. In such a sum each counts as positive where it favours this order. The model fades them out between 12 and 24 Å, and each sum is of the faded ones, though the chief couplings are given whole. In the model, parallel spins lie 525 meV per spin above this order, with the structure held.", "In the model this order is stable against every small turn, so no spiral, canting or other order lies lower.", "The magnons are from linear spin-wave theory without anisotropy. The higher magnons would be broadened by the electrons' spin flips.", "The response is on a k-mesh of 1,728 points, with a smearing of 0.1 eV.", "A metal's distant couplings converge slowly. In our test on 142 metals of up to 16 atoms, by the force theorem, a k-mesh 1.5 times as fine, with the couplings faded out by 36 Å, changed the mean-field temperature by a median 1%. It changed those stiffnesses and magnon speeds that we would give as values by a median 3%, and one in ten by over 14%, and it reversed the order's stability against small turns in 9 of the metals."]}, "run_times": {"this_property": ["r²SCAN single point (4 atoms, 200 k-points, spin-polarised, light settings): 9 s on 4 vCPUs (Intel Xeon).", "r²SCAN single point with exchange couplings (4 atoms, 12×12×12 k-mesh, spin-polarised): 12 min on 4 vCPUs (Intel Xeon).", "UppASD, classical Heisenberg Monte Carlo temperature scan with the model's ground state and spin waves (2 spins and 1,710 couplings per cell, supercells of some thousands of spins): 6.3 min on 4 vCPUs (AMD EPYC).", "Together these used 74 vCPU-minutes."]}}